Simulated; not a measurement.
{"formula": "SiC", "space_group": "F-43m", "property": "the elastic constants, and the bulk, shear and Young's moduli, in a hybrid", "method": {"name": "small strains in a hybrid, starting from the crystal as relaxed in r²SCANh", "program": "dft", "run_in": "r²SCANh", "as_run": ["The DFT code strained the relaxed crystal in r²SCANh. Its stresses are corrected for a coarse k-mesh by runs of r²SCAN."], "in_general": "The crystal is strained slightly along each independent direction, in the hybrid that relaxed it and its own magnetic order. Each cell's atoms are relaxed on a coarse k-mesh, and r²SCAN's change of stress on a fine one corrects for that, except in a magnetic or correlated insulator, or where a strain nearly closes r²SCAN's gap. The moduli are Hill's means at 0 K. The DFT code relaxes the crystal and each strained cell's atoms, and gives the stresses. Our own scripts combine them and fit the constants."}, "notes": ["The DFT code strained the relaxed crystal in r²SCANh. Its stresses are corrected for a coarse k-mesh by runs of r²SCAN."], "structure": {"cell": {"a": 4.348}, "sites": [["Si", "4a", 0, 0, 0], ["C", "4c", 0.25, 0.25, 0.25]], "relaxed_in": "r²SCANh", "starting_structure": "a measured one from the Crystallography Open Database"}, "values": {"bulk_modulus_in_GPa": 233, "shear_modulus_in_GPa": 207, "Young's_modulus_in_GPa": 479}, "notes_on_the_results": {"notes": ["Elastic constants in GPa (atoms relaxed under strains of about 1%): C₁₁ = 422, C₁₂ = 138, C₄₄ = 266.", "A polycrystal, by Hill's mean: bulk modulus 233 GPa, shear modulus 207 GPa, Young's modulus 479 GPa, Poisson's ratio 0.16.", "Held at the hybrid's lattice and not its own, and with its atoms relaxed, r²SCAN gives a bulk modulus of 232 GPa and a shear modulus of 204 GPa."]}, "run_times": {"this_calculation": ["r²SCAN relaxation in a fixed cell for the elastic constants, 3 runs (2 atoms, 10×10×10 k-mesh): from 3 s (1 step) to 7 s (3 steps) on 4 vCPUs (AMD EPYC), summing to 17 s.", "r²SCANh relaxation in a fixed cell for the elastic constants, 2 runs (2 atoms, 6×6×6 k-mesh, 2 steps): 6 s each on 16 vCPUs (AMD EPYC).", "r²SCAN single point for the elastic constants, 4 runs (2 atoms): from 1 s (6×6×6 k-mesh) to 1 s (10×10×10 k-mesh) on 4 vCPUs (AMD EPYC), summing to 4 s.", "Together these used 4.6 vCPU-minutes."]}}